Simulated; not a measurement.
{"formula": "Ti2Ta5Nb5", "space_group": "C2/m", "property": "orbital make-up of the electronic states", "method": {"name": "r²SCAN, with Löwdin's projections of the states", "program": "our DFT code", "known_error": "In our tests on 61 crystals, our DFT code and VASP agreed within 0.05 eV on a centre and 1 point on a share nine times in ten, but another choice of orbitals often changes a share by 10 to 60% of itself, and typically moves a centre by 0.1 eV, or by 0.3 for an early metal's d and 0.7 for a metal's p."}, "notes": ["Our DFT code projects the states on free atoms' orbitals, made orthogonal by Löwdin's method, and our own script averages over energy, so counts and shares are approximate.", "A shell's centre is the mean energy of the middle 80% of its filled states, over all its element's atoms, and its marks are the means around their 10% and 90% points. Its count includes its share of the bonds, so a formally empty shell has one too.", "Energies are from the Fermi level, and states are counted down to −17 eV. A shell may have gaps between its marks, so its centre is a mean and needn't be a level. Weight in a distant band can pull a mark far out, and the centre too.", "Densities of states are of both spins, and are converged to about 5%, except beside narrow peaks and in dips. Those at the Fermi level are averaged over about 0.1 eV, so beside a steep edge they take in its tail.", "The rest of the states lies in shells that aren't named, such as most elements' outer s, or in no orbital, as between the atoms. Most metals' empty p shells aren't projected on, so their neighbours' counts and shares take in part of that weight.", "These states are calculated without spin–orbit coupling, which would split Ta 5d."], "caution": "The crystal's structure or ground state is in some doubt; see the notes after the results.", "structure": {"cell": {"a": 14.018, "b": 4.663, "c": 8.062, "beta": 125.42}, "sites": [["Ti", "4i", 0.3319, 0, 0.9931], ["Ta", "2a", 0, 0, 0], ["Ta", "4i", 0.0796, 0, 0.7421], ["Ta", "4i", 0.1726, 0, 0.5046], ["Nb", "2d", 0, 0.5, 0.5], ["Nb", "4i", 0.2523, 0, 0.2468], ["Nb", "4i", 0.4202, 0, 0.7478]], "relaxed_in": "r²SCAN", "starting_structure": "a calculated one from the Alexandria database"}, "values": {"filled_shells": {"Ti 3d": {"electrons_per_atom": 2.8, "centre_eV": -1.19, "lower_mark_eV": -3.0, "upper_mark_eV": -0.2}, "Ta 5d": {"electrons_per_atom": 4.0, "centre_eV": -1.69, "lower_mark_eV": -3.4, "upper_mark_eV": -0.3}, "Nb 4d": {"electrons_per_atom": 4.4, "centre_eV": -1.67, "lower_mark_eV": -3.5, "upper_mark_eV": -0.3}}, "states_at_the_fermi_level_per_eV_per_atom": 1.42, "mean_states_per_eV_per_atom_in_ranges_from_the_fermi_level": {"−1.5 to 0 eV": 1.51, "−0.3 to 0 eV": 1.57, "0 to 0.3 eV": 1.2, "0 to 1.5 eV": 0.72}, "shares_at_the_fermi_level_percent": {"Nb 4d": 34, "Ta 5d": 33, "Ti 3d": 18, "the rest": 15}, "states_at_the_fermi_level_per_eV_per_atom_of_its_element": {"Ti 3d": 1.54, "Ta 5d": 1.12, "Nb 4d": 1.17}}, "ground_state": {"method": "r²SCAN", "program": "our DFT code", "energy_above_hull_meV_per_atom": 36, "magnetic_order": "antiferromagnetic"}, "notes_on_the_results": {"notes": ["Within 1.5 eV of the Fermi level the density of states, per eV and atom and averaged over about 0.1 eV, is highest (1.74) at −1.35 eV. It stays above half of that from −1.73 to +0.62 eV, which reaches beyond those 1.5 eV. Within 1.5 eV of the Fermi level it is lowest (0.36) at +1.15 eV.", "The remaining notes are on the crystal's structure and ground state.", "DFT often gives a metal weak moments that the real one lacks, so this one's may not be real."]}, "run_times": {"this_property": ["Our DFT code, r²SCAN single point with density of states (24 atoms, 120 k-points, 672-point k-mesh for the density of states, spin-polarised): 10 min on 16 vCPUs (AMD EPYC)."]}}